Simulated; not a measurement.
{"formula": "SrTeO3·H2O", "space_group": "P2_1/c", "property": "electric field gradients and quadrupole couplings", "method": {"name": "r²SCAN+rVV10", "program": "dft", "known_error": "In our tests on 74 crystals, 83 quadrupole couplings of various elements lay typically 10% from the measured ones, and within 25% four times in five, though small ones can be far off."}, "notes": ["The gradients are for atoms at rest. Vzz is the tensor's principal value of largest size. A coupling is the size of eQVzz/h, for the isotope's tabulated quadrupole moment Q (Stone, IAEA, INDC(NDS)-0833, 2021). A site's number counts its element's sites in the structure's order.", "Spin–orbit coupling is left out, which can move the gradients at and beside Te. In our tests it moved some heavy elements' by next to nothing, and Bi's in Bi₂Se₃ by over half.", "Our tests had no ²H. Where water or a CH₃, NH₃ or NH₄ group turns, a measured coupling is an average, and can be far smaller.", "The remaining notes are on the crystal's structure and ground state.", "The gap in r²SCAN+rVV10 is typically 20 to 30% too narrow, by our tests."], "caution": "Some of these results are doubtful; see the notes after them.", "values": {"sites": {"Sr": {"Vzz_1e21_V_per_m2": 4.66, "asymmetry": 0.5, "isotope": "87Sr", "quadrupole_coupling_size_MHz": 34.4, "highest_NQR_line_MHz": 5.61}, "H1": {"Vzz_1e21_V_per_m2": 2.82, "asymmetry": 0.13, "isotope": "2H", "quadrupole_coupling_size_MHz": 0.195, "highest_NQR_line_MHz": 0.153}, "H2": {"Vzz_1e21_V_per_m2": 3.05, "asymmetry": 0.14, "isotope": "2H", "quadrupole_coupling_size_MHz": 0.211, "highest_NQR_line_MHz": 0.165}, "Te": {"Vzz_1e21_V_per_m2": -45.5, "asymmetry": 0.07}, "O1": {"Vzz_1e21_V_per_m2": 11.2, "asymmetry": 0.05, "Vzz_axis": "towards a neighbouring Te", "isotope": "17O", "quadrupole_coupling_size_MHz": 6.95, "highest_NQR_line_MHz": 2.08}, "O2": {"Vzz_1e21_V_per_m2": 9.62, "asymmetry": 0.05, "Vzz_axis": "at 64° to the line to its nearest atom, an H", "isotope": "17O", "quadrupole_coupling_size_MHz": 5.96, "highest_NQR_line_MHz": 1.79}, "O3": {"Vzz_1e21_V_per_m2": 9.55, "asymmetry": 0.15, "Vzz_axis": "towards a neighbouring Te", "isotope": "17O", "quadrupole_coupling_size_MHz": 5.91, "highest_NQR_line_MHz": 1.77}, "O4": {"Vzz_1e21_V_per_m2": -11.6, "asymmetry": 0.88, "Vzz_axis": "at 90° to the line to its nearest atom, an H", "isotope": "17O", "quadrupole_coupling_size_MHz": 7.19, "highest_NQR_line_MHz": 1.94}}}, "structure": {"cell": {"a": 7.647, "b": 7.13, "c": 8.286, "beta": 107.27}, "sites": [["Sr", "4e", 0.1028, 0.143, 0.3361], ["H", "4e", 0.3039, 0.053, 0.709], ["H", "4e", 0.4913, 0.0817, 0.6688], ["Te", "4e", 0.2909, 0.6801, 0.5076], ["O", "4e", 0.0669, 0.6924, 0.9493], ["O", "4e", 0.2002, 0.0187, 0.8571], ["O", "4e", 0.2801, 0.5806, 0.7135], ["O", "4e", 0.357, 0.0832, 0.616]], "relaxed_in": "r²SCAN+rVV10", "starting_structure": "a calculated one from the Materials Project"}, "ground_state": {"method": "r²SCAN+rVV10", "program": "dft", "energy_above_hull_meV_per_atom": 0, "magnetic_order": "none"}, "notes_on_the_results": {"notes": ["By Löwdin's projections, O1's p orbital along the axis of Vzz holds 1.46 electrons, and the two across it 1.78 each on average; O2's p orbital along the axis of Vzz holds 1.48 electrons, and the two across it 1.78 each on average; O4's p orbital along the axis of Vzz holds 1.90 electrons, and the two across it 1.58 each on average. These counts move charge from anions to cations, so they compare only between sites with like neighbours, and to about 0.03 electron. In our tests such counts followed large changes of a gradient, but not always those of about 10%.", "Where the asymmetry is near 1, Vzz's sign and axis say little."]}, "run_times": {"this_property": ["r²SCAN+rVV10 single point with electric field gradients (32 atoms, 90 k-points): 14 s on 16 vCPUs (AMD EPYC).", "r²SCAN+rVV10 single point (32 atoms, 90 k-points): 21 s on 16 vCPUs (AMD EPYC).", "Together these used 9.3 vCPU-minutes."]}}